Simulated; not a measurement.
{"formula": "Sm3NiGaS7", "space_group": "P6_3", "property": "orbital make-up of the electronic states", "method": {"name": "r²SCAN, with Löwdin's projections of the states", "program": "our DFT code", "known_error": "In our tests on 61 crystals, our DFT code and VASP agreed within 0.05 eV on a centre and 1 point on a share nine times in ten, but another choice of orbitals often changes a share by 10 to 60% of itself, and typically moves a centre by 0.1 eV, or by 0.3 for an early metal's d and 0.7 for a metal's p."}, "notes": ["Our DFT code projects the states on free atoms' orbitals, made orthogonal by Löwdin's method, and our own script averages over energy, so counts and shares are approximate.", "A shell's centre is the mean energy of the middle 80% of its filled states, over all its element's atoms, and its marks are the means around their 10% and 90% points. Its count includes its share of the bonds, so a formally empty shell has one too.", "Energies are from the valence-band top, and states are counted down to −12 eV, or −17 for Sm 5d, Ga 4s, Ga 4p and S 3p. A shell may have gaps between its marks, so its centre is a mean and needn't be a level. Weight in a distant band can pull a mark far out, and the centre too.", "The shares of the highest filled and the lowest empty state are means over any states that are degenerate with them. Those within 0.3 eV can differ, since a flatter band nearby can outweigh that state.", "The rest of the states lies in shells that aren't named, such as most elements' outer s, or in no orbital, as between the atoms. Most metals' empty p shells aren't projected on, so their neighbours' counts and shares take in part of that weight.", "The d shell of Sm is wide enough to take in part of the neighbours' states, so its weight in the filled states can be too high.", "The remaining notes are on the crystal's structure and ground state.", "Sm is calculated as trivalent, with its 4f electrons held in the core, so their moment and levels are left out. Its PAW file is pslibrary's, regenerated with an added f projector that was set by agreement with VASP.", "Sm's empty 4f level may really lie below the conduction band, and narrow the gap.", "r²SCAN can choose the wrong magnetic order, or give one to a crystal that really has none."], "caution": "The crystal's structure or ground state is in some doubt; see the notes after the results.", "values": {"filled_shells": {"Sm 5d": {"electrons_per_atom": 1.8, "centre_eV": null, "lower_mark_eV": null, "upper_mark_eV": -1.2}, "Ni 3d": {"electrons_per_atom": 8.5, "centre_eV": -2.21, "lower_mark_eV": -4.1, "upper_mark_eV": -0.8}, "Ga 4s": {"electrons_per_atom": 0.9, "centre_eV": -7.85, "lower_mark_eV": -13.0, "upper_mark_eV": -4.4}, "Ga 4p": {"electrons_per_atom": 1.7, "centre_eV": null, "lower_mark_eV": null, "upper_mark_eV": -1.9}, "S 3p": {"electrons_per_atom": 4.7, "centre_eV": -2.36, "lower_mark_eV": -4.4, "upper_mark_eV": -0.8}}, "shares_within_0.3_eV_of_the_valence_band_top_percent": {"S 3p": 74, "Ni 3d": 19, "Sm 5d": 4, "the rest": 3}, "shares_within_0.3_eV_of_the_conduction_band_bottom_percent": {"Ni 3d": 62, "S 3p": 24, "Sm 5d": 9, "the rest": 5}, "shares_of_the_highest_filled_state_percent": {"S 3p": 79, "Ni 3d": 16, "Sm 5d": 3, "the rest": 2}, "shares_of_the_lowest_empty_state_percent": {"Ni 3d": 63, "S 3p": 20, "Sm 5d": 10, "the rest": 6}}, "structure": {"cell": {"a": 9.746, "c": 6.188}, "sites": [["Sm", "6c", 0.1566, 0.376, 0], ["Ni", "2a", 0, 0, 0.1732], ["Ga", "2b", "1/3", "2/3", 0.5755], ["S", "2b", "1/3", "2/3", 0.2132], ["S", "6c", 0.0896, 0.5671, 0.7262], ["S", "6c", 0.0984, 0.2288, 0.4121]], "relaxed_in": "r²SCAN", "starting_structure": "a calculated one from the Materials Project"}, "ground_state": {"method": "r²SCAN", "program": "our DFT code", "energy_above_hull_meV_per_atom": 0, "magnetic_order_without_4f_moments": "antiferromagnetic"}, "notes_on_the_results": {"notes": ["Part of Sm 5d lies far down, among the s bands, which pull its lower mark down to −11.7 eV, and can pull its centre too, which comes out at −3.62 eV, so neither is given as a value.", "Part of Ga 4p lies far down, among the s bands, which pull its lower mark down to −12.1 eV, and can pull its centre too, which comes out at −6.31 eV, so neither is given as a value.", "The remaining notes are on the crystal's structure and ground state.", "Without a U, the gap in r²SCAN of a compound with moments on an open d shell can be several times too narrow."]}, "run_times": {"this_property": ["Our DFT code, r²SCAN single point with density of states (24 atoms, 36 k-points, 441-point k-mesh for the density of states, spin-polarised): 4.6 min on 16 vCPUs (AMD EPYC)."]}}